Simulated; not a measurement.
{"formula": "SrPtGe2", "space_group": "Cmcm", "property": "plasma frequency and Fermi velocity", "method": {"name": "r²SCAN", "program": "The DFT code and BoltzTraP2 26.3.1", "known_error": "In our tests on 28 metals, its plasma frequencies missed the measured ones by 13% in the median and were mostly too high, most of all in the magnets Fe and FeSn, at 1.7 and 2.6 times the measured."}, "notes": ["BoltzTraP2 interpolated the bands from 216 irreducible k-points. The sums over the Fermi surface are at 300 K, without spin–orbit coupling. The plasma frequency is Drude's, unscreened. All electrons are taken to have one mean free path λ, which isn't calculated. Correlations that make electrons heavier are left out."], "caution": "The crystal's structure or ground state is in some doubt; see the notes after the results.", "structure": {"cell": {"a": 4.542, "b": 17.693, "c": 4.325}, "sites": [["Sr", "4c", 0, 0.1074, 0.25], ["Pt", "4c", 0, 0.32, 0.25], ["Ge", "4c", 0, 0.4601, 0.25], ["Ge", "4c", 0, 0.7515, 0.25]], "relaxed_in": "r²SCAN", "starting_structure": "a calculated one from the Alexandria database"}, "values": {"plasma_frequency_eV": 4.54, "rms_fermi_velocity_1e5_m_per_s": 6.4, "resistivity_times_mean_free_path_1e-16_ohm_m2": 16.0, "lowest_plasma_frequency_eV": 2.53, "highest_plasma_frequency_eV": 5.7, "resistivity_times_mean_free_path_along_best_axis_1e-16_ohm_m2": 10.3, "resistivity_times_mean_free_path_along_worst_axis_1e-16_ohm_m2": 44.0}, "ground_state": {"method": "r²SCAN", "program": "dft", "energy_above_hull_meV_per_atom": 0, "magnetic_order": "none"}, "notes_on_the_results": {"notes": ["The plasma frequency is 5.70 eV along c, 4.80 along a and 2.53 along b, with a root mean square of 4.54. On their own k-mesh, these sums have 0.42 states per eV and atom at the Fermi level.", "The resistivity times λ is 10.3 × 10⁻¹⁶ Ω m² along c, 14.9 along a and 44.0 along b, with a harmonic mean of 16.0.", "The remaining notes are on the crystal's structure and ground state.", "Learned potentials relaxed some other structures of this formula and put them higher, and DFT didn't calculate them, so one may still be lower."]}, "run_times": {"this_property": ["r²SCAN single point with band energies (8 atoms, 270 k-points, bands at 88 k-points): 34 s on 4 vCPUs (AMD EPYC).", "r²SCAN single point with band energies, 2 runs (8 atoms, 270 k-points): 13 s (bands at 216 k-points) and 17 s (bands at 320 k-points) on 16 vCPUs (AMD EPYC).", "BoltzTraP2, band interpolation and Boltzmann transport, 2 runs (8 atoms, 5 bands): 6 s (88 irreducible k-points) and 7 s (216 irreducible k-points) on 4 vCPUs (AMD EPYC).", "Together these used 11 vCPU-minutes."]}}